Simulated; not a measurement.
{"formula": "SrCuCrSe3", "space_group": "P2_1/m", "property": "altermagnetism and spin splitting", "method": {"name": "r²SCAN", "program": "dft", "known_error": "Its classing of a given order agreed with a second analysis for all 137 antiferromagnets in our tests, so it is as sure as the calculated order and structure."}, "notes": ["These values belong to the calculated collinear order, which may well not be the real one, and another order would have others.", "The remaining notes are on the crystal's structure and ground state.", "r²SCAN can choose the wrong magnetic order, or give one to a crystal that really has none."], "caution": "The crystal's structure or ground state is in some doubt; see the notes after the results.", "structure": {"cell": {"a": 7.891, "b": 3.911, "c": 8.827, "beta": 105.72}, "sites": [["Sr", "2e", 0.2026, 0.25, 0.2572], ["Cu", "2e", 0.0754, 0.25, 0.585], ["Cr", "2e", 0.6697, 0.25, 0.153], ["Se", "2e", 0.1193, 0.25, 0.8694], ["Se", "2e", 0.5474, 0.25, 0.8554], ["Se", "2e", 0.7501, 0.25, 0.4574]], "relaxed_in": "r²SCAN", "starting_structure": "a calculated one from the Open Quantum Materials Database"}, "values": {"is_altermagnet": false, "largest_spin_moment_within_a_sphere_μB": 2.95}, "ground_state": {"method": "r²SCAN", "program": "dft", "energy_above_hull_meV_per_atom": 40, "magnetic_order": "antiferromagnetic"}, "notes_on_the_results": {"notes": ["In the calculated order, spins are parallel out to 6.71 Å, and opposed in all of the Cr–Cr pairs at 6.78 Å and in all at 7.16 Å. The real crystal's pattern can be another.", "It isn't an altermagnet, since a translation takes one spin's atoms to the other's, which makes the two spins' bands the same at every k-point. None of the orders that were searched is one.", "The remaining notes are on the crystal's structure and ground state.", "Without a U, the gap in r²SCAN of a compound with moments on an open d shell can be several times too narrow."]}}